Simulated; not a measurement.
{"formula": "Tl2PbCl8", "space_group": "C2/m", "property": "electric field gradients and quadrupole couplings", "method": {"name": "r²SCAN+rVV10", "program": "dft", "known_error": "In our tests on 74 crystals, 83 quadrupole couplings of various elements lay typically 10% from the measured ones, and within 25% four times in five, though small ones can be far off."}, "notes": ["The gradients are for atoms at rest. Vzz is the tensor's principal value of largest size. A coupling is the size of eQVzz/h, for the isotope's tabulated quadrupole moment Q (Stone, IAEA, INDC(NDS)-0833, 2021). A site's number counts its element's sites in the structure's order.", "Spin–orbit coupling is left out, which can move the gradients at and beside Tl and Pb. In our tests it moved some heavy elements' by next to nothing, and Bi's in Bi₂Se₃ by over half.", "We haven't compared a gradient at Tl and Pb with measurement, so the known error doesn't cover it.", "The remaining notes are on the crystal's structure and ground state.", "The gap of a halide in r²SCAN+rVV10 is typically 25 to 35% too narrow, by our tests."], "caution": "The crystal's structure or ground state is in some doubt; see the notes after the results.", "structure": {"cell": {"a": 13.835, "b": 6.982, "c": 6.715, "beta": 105.5}, "sites": [["Tl", "4i", 0.2366, 0, 0.733], ["Pb", "2a", 0, 0, 0], ["Cl", "4i", 0.1774, 0, 0.3374], ["Cl", "4i", 0.4107, 0, 0.7531], ["Cl", "8j", 0.1264, 0.2513, 0.8151]], "relaxed_in": "r²SCAN+rVV10", "starting_structure": "a calculated one from the Alexandria database"}, "values": {"sites": {"Tl": {"Vzz_1e21_V_per_m2": -31.8, "asymmetry": 0.27}, "Pb": {"Vzz_1e21_V_per_m2": 15.3, "asymmetry": 0.62}, "Cl1": {"Vzz_1e21_V_per_m2": 15.2, "asymmetry": 0.09, "Vzz_axis": "towards a neighbouring Tl", "isotope": "35Cl", "quadrupole_coupling_size_MHz": 30.0, "highest_NQR_line_MHz": 15.0}, "Cl2": {"Vzz_1e21_V_per_m2": 28.5, "asymmetry": 0.07, "Vzz_axis": "along a (towards a neighbouring Tl)", "isotope": "35Cl", "quadrupole_coupling_size_MHz": 56.2, "highest_NQR_line_MHz": 28.1}, "Cl3": {"Vzz_1e21_V_per_m2": 17.5, "asymmetry": 0.32, "Vzz_axis": "towards a neighbouring Tl", "isotope": "35Cl", "quadrupole_coupling_size_MHz": 34.6, "highest_NQR_line_MHz": 17.6}}}, "ground_state": {"method": "r²SCAN+rVV10", "program": "dft", "energy_above_hull_meV_per_atom": 71, "magnetic_order": "none"}, "notes_on_the_results": {"notes": ["By Löwdin's projections, Cl1's p orbital along the axis of Vzz holds 1.63 electrons, and the two across it 1.90 each on average; Cl2's p orbital along the axis of Vzz holds 1.48 electrons, and the two across it 1.93 each on average; Cl3's p orbital along the axis of Vzz holds 1.60 electrons, and the two across it 1.88 each on average. These counts move charge from anions to cations, so they compare only between sites with like neighbours, and to about 0.03 electron. In our tests such counts followed large changes of a gradient, but not always those of about 10%.", "The remaining notes are on the crystal's structure and ground state.", "The crystal's relaxation moved far from the starting structure.", "Another structure of this formula, one from Alexandria in space group C2/c, lies 7 meV per atom below the crystal."]}, "run_times": {"this_property": ["r²SCAN+rVV10 single point with electric field gradients (11 atoms, 135 k-points): 6 s on 16 vCPUs (AMD EPYC).", "r²SCAN+rVV10 single point (11 atoms, 135 k-points): 6 s on 16 vCPUs (AMD EPYC).", "Together these used 3.2 vCPU-minutes."]}}